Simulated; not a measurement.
{"formula": "CuWO4", "space_group": "P-1", "property": "each d shell's own U and V, and the gap and moments with them", "method": {"name": "linear response for U and V, starting from the crystal as relaxed in r²SCAN", "program": "dft", "settings": {"element": "Cu"}, "run_in": "PBEsol+U+V", "as_run": ["The DFT code calculated U and V by linear response in PBEsol, in the ground state's magnetic order and with no atom moved, and repeated that until they were self-consistent."], "by_quantity": ["band gap, spin moment of Cu: PBEsol with its own U and V"], "in_general": "U, the repulsion within a d shell, and V, that with the ligands' p shells, come from their occupations' response to shifted levels, self-consistently in PBEsol, on the ground state's structure and magnetic order. A U belongs to its functional and orbitals, here the 2+ ions'. Gaps missed measured ones by 0.7 eV on average. A 3d oxide's valence top can be falsely O p, as in LiCoO₂. The DFT code calculates the states, their responses and each U and V. Our own scripts take means, gaps and orbitals' shares from its outputs, and the middle of any V that it gives only as a range.", "caveats": ["U and V are calculated, but the orbitals on which they act were chosen here partly for giving gaps nearer to some measured ones, perhaps including this crystal's."]}, "notes": ["The DFT code calculated U and V by linear response in PBEsol, in the ground state's magnetic order and with no atom moved, and repeated that until they were self-consistent."], "values": {"mean_U_by_linear_response_in_eV": 9.59, "mean_V_to_the_ligands_by_linear_response_in_eV": 1.08, "band_gap_by_PBEsol+U+V_in_eV": 3.05, "largest_moment_of_an_atom_by_PBEsol+U+V_in_μB": 0.76, "d_share_of_the_valence-band_top_by_PBEsol+U+V_in_%": 5}, "structure": {"cell": {"a": 4.72, "b": 4.874, "c": 5.874, "alpha": 87.78, "beta": 82.03, "gamma": 86.96}, "sites": [["Cu", "2i", 0.0065, 0.2476, 0.3447], ["W", "2i", 0.4779, 0.2551, 0.8279], ["O", "2i", 0.2348, 0.9036, 0.3806], ["O", "2i", 0.2491, 0.4297, 0.649], ["O", "2i", 0.2832, 0.9485, 0.911], ["O", "2i", 0.2858, 0.4289, 0.1206]], "relaxed_in": "r²SCAN", "starting_structure": "a measured one from the Crystallography Open Database"}, "notes_on_the_results": {"notes": ["U: Cu 9.59 and W 3.80 eV. V: Cu–O 1.35 eV at 1.93 Å and 0.63 eV at 2.47 Å, with 0.69 to 1.33 eV at lengths between; W–O 0.99 eV at 1.77 Å and 0.65 eV at 2.20 Å, with 0.81 to 1.02 eV at lengths between.", "Raising the d levels of one Cu atom drives electrons out of its shell at 0.0622 per eV with the potential held, and at 0.0401 once the other electrons have responded. U is roughly the difference of those two rates' reciprocals.", "Occupations of the natural d orbitals, out of 1: Cu, 9.18 electrons, majority 0.99 × 5 and minority 0.99 × 4, 0.24; W, 3.54 electrons, 0.39 × 2, 0.33 × 3 of each spin.", "Band gap: U and V give 3.05 eV, the same U alone gives 2.88 eV, and plain PBEsol gives 0.47 eV.", "Moments within atomic spheres, with U and V, with the same U alone and with neither, in turn: Cu 0.76, 0.79 and 0.55 μB.", "Within 0.3 eV of the k-mesh's band edges, the valence band is 94% O p and 3% Cu d, and the conduction band 58% Cu d, 22% W d and 16% O p. Here d is counted on the 2+ ions' orbitals. So large a U sinks the filled d levels too far: the top came out mostly O p even in oxides whose real top is a 3d shell's, such as LiCoO₂, so this can't show whether the real top is d or p."]}, "run_times": {"this_calculation": ["PBEsol+U+V self-consistent Hubbard parameters by DFPT with ground states and bands (24 atoms, 8 k-points, 4-point q-mesh, spin-polarised): 7.6 min on 32 vCPUs (Intel Xeon)."]}}